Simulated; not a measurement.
{"formula": "Sb2TeSe2", "space_group": "R3m", "property": "point defect", "of": {"defect": "F on Te's site"}, "method": {"name": "r²SCAN+rVV10 supercell at one k-point, searched from several starting structures in PBEsol, corrected for its size, and set against HSE06's band edges", "program": "VASP 6.6.1, with our DFT code for the band edges and the permittivity, and pydefect 0.10.1 for the correction", "known_error": "Twenty donors' levels were 0.15 eV from measured ones on average, but the seven deeper than 0.1 eV were 0.4 off and the worst 1.4; formation energies were 0.5 eV off for Schottky and Frenkel pairs, nearly all in halides, and a like calculation of neutral oxygen vacancies was 0.8 eV off."}, "notes": ["Charges from +1 to −1 were calculated, in a supercell of 50 atoms whose images lie 10.9 Å apart. There, at one mean-value k-point, away from Γ, VASP relaxed nine defect structures with PBEsol, and then, with r²SCAN+rVV10, the best at each charge that the defect held. A relaxation stops, often at its first step in the second functional, once it is predicted to gain under 4 meV more in the first or 8 meV in the second, and that gain is counted. One that runs out of steps may have up to 50 meV left. The size correction (after Kumagai and Oba) uses a static permittivity of 21 to 189 by axis.", "F₂ is taken as no richer than at 1000 K and 1 bar, and all else is at 0 K.", "Only the nearest neighbours are listed, so longer bonds may be left out.", "The remaining notes are on the crystal's structure and ground state.", "The ground state's two gaps alone don't show whether spin–orbit coupling has inverted the bands.", "Without spin–orbit coupling, a narrow gap in r²SCAN+rVV10 of a compound of Sb, Te, Hg or Tl can be too wide as well as too narrow.", "With spin–orbit coupling a gap in r²SCAN+rVV10 is usually too narrow, unless the bands are inverted, so it needn't be nearer the real one than the gap without."], "caution": "The crystal's structure or ground state is in some doubt; see the notes after the results.", "values": {"host_band_gap_eV": 0.64, "stable_charges": [1, -1], "transition_levels": [{"charges": "+1/-1", "above_valence_band_eV": 0.52, "below_conduction_band_eV": 0.12}], "formation_energy_with_fermi_level_at_valence_band_top_eV": {"+1": 0.89, "-1": 1.93}, "formation_energy_with_fermi_level_in_mid_gap_eV": 1.21, "growth_for_these_energies": {"favours_the_defect": "most", "chemical_potentials_from_elements_at_0_K_eV": {"F": -3.35, "Te": -0.24}, "in_equilibrium_with": ["the phases into which the crystal would decompose, in its place", "elemental Sb", "solid Sb₂Se₃ from the Materials Project", "solid SbF₃ from the Materials Project"]}}, "structure": {"cell": {"a": 4.116, "c": 29.679}, "sites": [["Sb", "3a", 0, 0, 0], ["Sb", "3a", 0, 0, 0.2097], ["Te", "3a", 0, 0, 0.3928], ["Se", "3a", 0, 0, 0.6041], ["Se", "3a", 0, 0, 0.8258]], "relaxed_in": "r²SCAN+rVV10", "starting_structure": "a calculated one from the Materials Project"}, "ground_state": {"method": "r²SCAN+rVV10", "program": "our DFT code", "energy_above_hull_meV_per_atom": 9, "magnetic_order": "none"}, "notes_on_the_results": {"notes": ["Aligned by the mean electrostatic potential, HSE06's valence-band top lies 0.07 eV below r²SCAN+rVV10's, and its conduction-band bottom 0.03 eV above r²SCAN+rVV10's, whose gap is 0.54 eV with the supercell's settings. These values leave out spin–orbit coupling, which narrows the ground state's gap by 0.33 eV. Unless it is said below, a deep level stays put while those edges move, so its depth changes by that edge's shift.", "The level (+1/−1) takes more than one electron at once (negative U), and there the charge 0 lies 0.12 eV higher by a hydrogen-like estimate.", "At a charge of +1, it has 3 Sb at 2.48 to 2.51 Å, where Te had 3 Sb at 2.96 Å, and lies 1.1 Å off the site. At a charge of −1, it has 2 Sb at 2.27 Å, where Te had 3 Sb at 2.96 Å, and lies 1.2 Å off the site.", "These energies put the crystal 9 meV per atom above its competing phases of other formulas, which is within the functional's error, so it is taken as level with them, which narrows the chemical potentials' range or fixes them.", "The remaining notes are on the crystal's structure and ground state.", "Learned potentials relaxed some other structures of this formula and put them higher, and DFT didn't calculate them, so one may still be lower."]}, "run_times": {"this_property": ["Our DFT code, r²SCAN single point, 2 runs (5 atoms): 7 s (100 k-points) and 10 s (338 k-points) on 4 vCPUs (AMD EPYC).", "Our DFT code, r²SCAN single point with band energies, 4 runs (5 atoms): from 7 s (144 k-points, bands at 4 k-points) to 17 s (200 k-points, bands at 104 k-points) on 4 vCPUs (AMD EPYC), summing to 45 s.", "Our DFT code, HSE06 single point with band energies (5 atoms, 121 k-points, bands at 8 k-points): 1.9 min on 16 vCPUs (AMD EPYC).", "Our DFT code, r²SCAN DFPT Γ-point phonons, permittivity and Born charges with their ground state (5 atoms, 338 k-points, 3,267-point k-mesh for the density and further k-points of its own for the field's response): 74 s on 16 vCPUs (AMD EPYC).", "pydefect, finite-size charge corrections, 8 runs: 2 to 5 s each on 4 vCPUs, summing to 30 s.", "Its runs, timed or not, include those on the perfect crystal, and any on an element, but not those behind its hull of competing phases."]}}